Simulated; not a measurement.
{"formula": "ScCr2Pd9", "space_group": "P4/mmm", "property": "magnetic ground state among collinear orders", "method": {"name": "r²SCAN", "program": "dft", "known_error": "On metals of V to Ni other than oxides and halides in our tests, it told rightly whether a magnet has a net moment or is an antiferromagnet in 82 of 96, made strong magnets' net moments 14% too large on average, and gave moments to 13 of 22 that have no magnetic order. Its competing phases and elements may have used any of our builds. Put on one zero, their energies agreed within 0.13 meV per atom in nine of ten, but about one magnetic run in fifty ended in another state."}, "notes": ["The moments are spins alone, and a site's is that within a sphere whose radius is about 0.4 of its atom's shortest bond.", "r²SCAN puts the magnetic metals Cr, Fe and Co too low in energy beside many of their compounds, so one that has been made can seem unstable, most of all where that element is among its competing phases.", "Plain r²SCAN's moments in the antiferromagnetic metals that we tested were about right where the measured ones are large, but 1 to 2 μB too high where those are about 2 μB or less. Plain r²SCAN also gives moments, small or large, to many metals that have no magnetic order."], "caution": "Some of these results are doubtful; see the notes after them.", "values": {"magnetic_order": "antiferromagnetic", "kind_of_order_is_decided_in_this_method": true, "net_moment_μB_per_formula_unit": 0.0, "site_moments_μB": {"Sc": [0.06, -0.06], "Cr": [3.45, -3.45]}, "list_of_orders": [{"order": "the ground state's order (spins opposed in all of the Cr–Cr pairs at 3.80 Å, all at 3.92 Å and none at 7.97 Å)", "energy_meV_per_magnetic_atom": -129}, {"order": "spins opposed in all of the Cr–Cr pairs at 3.80 Å, all at 3.92 Å and all at 7.97 Å", "energy_meV_per_magnetic_atom": -127}, {"order": "spins opposed in none of the Cr–Cr pairs at 3.80 Å, all at 3.92 Å and all at 7.97 Å", "energy_meV_per_magnetic_atom": -17.5}, {"order": "spins opposed in none of the Cr–Cr pairs at 3.80 Å, all at 3.92 Å and none at 7.97 Å", "energy_meV_per_magnetic_atom": -5.3}, {"order": "parallel spins", "energy_meV_per_magnetic_atom": 0}]}, "structure": {"cell": {"a": 3.92, "c": 11.781}, "sites": [["Sc", "1a", 0, 0, 0], ["Cr", "2g", 0, 0, 0.3372], ["Pd", "1c", 0.5, 0.5, 0], ["Pd", "2e", 0, 0.5, 0.5], ["Pd", "2h", 0.5, 0.5, 0.335], ["Pd", "4i", 0, 0.5, 0.1705]], "relaxed_in": "r²SCAN", "starting_structure": "a calculated one from the Alexandria database"}, "ground_state": {"method": "r²SCAN", "program": "dft", "energy_above_hull_meV_per_atom": 3}, "notes_on_the_results": {"notes": ["By their coarse meshes of k-points, the list's energies can be several meV off.", "Spins are opposed in all of the Cr–Cr pairs at 3.84 Å and in all at 3.92 Å.", "This is the lowest state found from 12 collinear starts. The list's distances and energies, per Cr, are from rougher runs with fewer k-points, on the structure relaxed from parallel spins. With the two compared states relaxed and with the full k-points, this state lies 130 meV per Cr below parallel spins. The list leaves out further states, from −2.5 up."]}}